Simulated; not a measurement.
{"formula": "BaV2O6·H2O", "space_group": "P2_12_12_1", "property": "a first look at the mean thermal expansion and, from orthorhombic up, each axis's", "method": {"name": "quasi-harmonic phonons in a learned potential, starting from the crystal as relaxed in r²SCAN", "program": "the learned potential PET-OMat", "settings": {"potential": "PET-OMat"}, "run_in": "PET-OMat", "in_general": "The potential, not DFT, relaxes the crystal, whose phonons are calculated with it pulled and pushed. Grüneisen's relation gives the expansion, at the volume of 0 K. A potential's phonons can change erratically with strain. Which axis expands most is often wrong. The potential gives the forces and stresses. Our own scripts relax the crystal and take its compliance and force constants by finite differences, phonopy interpolates those, and the scripts sum over the modes."}, "caution": "Some of these results are doubtful; see the notes after them.", "structure": {"cell": {"a": 7.39, "b": 8.996, "c": 9.797}, "sites": [["Ba", "4a", 0.237, 0.1051, 0.4737], ["V", "4a", 0.0308, 0.7708, 0.6769], ["V", "4a", 0.2215, 0.4971, 0.4918], ["O", "4a", 0.0075, 0.2373, 0.6607], ["O", "4a", 0.0558, 0.5956, 0.5911], ["O", "4a", 0.1023, 0.3818, 0.3954], ["O", "4a", 0.1051, 0.8598, 0.3353], ["O", "4a", 0.1419, 0.6041, 0.0848], ["O", "4a", 0.1573, 0.3734, 0.8896], ["O", "4a", 0.2139, 0.8733, 0.6705], ["H", "4a", 0.0156, 0.8719, 0.2628], ["H", "4a", 0.152, 0.7599, 0.3258]], "relaxed_in": "r²SCAN", "starting_structure": "one from the Crystallography Open Database (Avtamonova et al., Izvestiya Akademii Nauk SSSR, Neorganicheskie Materialy, 1988), to which we added H by geometry"}, "values": {"mean_linear_thermal_expansion_at_300_K_by_a_learned_potential_in_10⁻⁶/K": null, "mean_linear_thermal_expansion_from_300_to_1000_K_by_a_learned_potential_in_10⁻⁶/K": null, "mean_Grüneisen_parameter_at_300_K_by_a_learned_potential": null, "thermal_pressure_coefficient_at_300_K_by_a_learned_potential_in_MPa/K": null, "Reuss_bulk_modulus_at_300_K_by_a_learned_potential_in_GPa": null, "heat_capacity_at_constant_pressure_at_300_K_by_a_learned_potential_in_J/(K·mol_of_atoms)": null, "thermal_expansion_along_a_at_300_K_by_a_learned_potential_in_10⁻⁶/K": null, "thermal_expansion_along_b_at_300_K_by_a_learned_potential_in_10⁻⁶/K": null, "thermal_expansion_along_c_at_300_K_by_a_learned_potential_in_10⁻⁶/K": null}, "notes_on_the_results": {"notes": ["Thermal expansion, quasi-harmonic to first order, in the learned potential PET-OMat, which learned PBE. The potential itself relaxed the crystal, to 14.74 Å³ per atom (9% more than in r²SCAN), and every value here is for that structure, which DFT didn't relax. The expansion isn't settled, since some modes change so steeply with strain that the approximation fails by 300 K, as it does near a soft mode or in a very anharmonic crystal. Taken at face value it gives a mean linear coefficient of 34.6 × 10⁻⁶/K. The numbers that follow may be far off, and aren't counted as results. The phonons are on a dense mesh, with the crystal pulled and pushed a little. The axes are those of its cell in P2_12_12_1, with a = 7.51, b = 9.15 and c = 10.29 Å. The values along them are very unsure: the length of our pulls alone can part two equivalent directions by 10 × 10⁻⁶/K, as it did when hcp Zr was treated as orthorhombic. It leaves out electrons, spins, defects, melting and other changes of phase, and any anharmonicity beyond the modes' shift with strain. PET-OMat learned the oxides and fluorides of V with a Hubbard U.", "Structure as PET-OMat, and not DFT, relaxed it: {\"group\": \"P2_12_12_1\", \"cell\": {\"a\": 7.515, \"b\": 9.15, \"c\": 10.29}, \"sites\": [[\"Ba\", \"4a\", 0.223, 0.1132, 0.4703], [\"V\", \"4a\", 0.0212, 0.7755, 0.6766], [\"V\", \"4a\", 0.2043, 0.5036, 0.4844], [\"O\", \"4a\", 0.0014, 0.2401, 0.664], [\"O\", \"4a\", 0.052, 0.6029, 0.59], [\"O\", \"4a\", 0.0751, 0.3879, 0.3962], [\"O\", \"4a\", 0.0953, 0.8721, 0.3403], [\"O\", \"4a\", 0.1529, 0.6013, 0.0663], [\"O\", \"4a\", 0.1809, 0.3662, 0.8813], [\"O\", \"4a\", 0.1961, 0.8865, 0.6607], [\"H\", \"4a\", 0.0245, 0.8806, 0.2594], [\"H\", \"4a\", 0.154, 0.7764, 0.3375]]} Neighbours: Ba has 10 O at 2.75 to 3.24 Å. V1 and V2 have 4 O at 1.67 to 1.83 Å [VO₄ tetrahedron, angles 106 to 113°]. O1, O3 and O5 have 1 V at 1.67 to 1.70 Å and 2 Ba at 2.84 to 2.98 Å. O2 has 2 V at 1.82 and 1.83 Å (143° apart) and 1 Ba at 3.23 Å. O4 has 2 H at 0.98 and 0.99 Å (107° apart) and 1 Ba at 2.75 Å. O6 has 2 V at 1.81 and 1.83 Å (152° apart). O7 has 1 V at 1.67 Å and 2 Ba at 2.86 and 3.24 Å. H1 and H2 have 1 O at 0.98 to 0.99 Å, and face 1 O at 1.77 to 1.86 Å (O–H···O 157 to 172°). The shortest V–V distance is 3.46 Å and Ba–V 3.58 Å.", "At 300 K the mean linear coefficient is 34.6 × 10⁻⁶/K: 0.2 along a, 14.6 along b and 89.0 along c. The mean coefficient is 27.8 at 100 K and 32.6 at 200 K. By 400 K its length along an axis has changed by over 1.7%, beyond which this first-order theory isn't trusted. At face value, and if the crystal stays solid, it gives an average of 36.6 from 300 to 1000 K, which isn't counted as a result. The modes and the stiffness are kept as at 0 K, so a real crystal's coefficient usually rises further when hot.", "At 300 K the coefficient is the mean Grüneisen parameter, 1.12, times the heat capacity, 1.92 J/(K cm³), over three times the bulk modulus, 20.8 GPa by Reuss's bound, all at the volume that zero-point motion gives at 0 K. The first two multiply to the thermal pressure coefficient, by which the pressure rises at fixed volume: 2.16 MPa/K.", "The lowest third of the modes, at 102 cm⁻¹ on average and with 56% of their kinetic energy on O, have a Grüneisen parameter of 1.93, and add 28.1 × 10⁻⁶/K to the mean coefficient. For the middle third (314 cm⁻¹, 78% on O) those are 0.42 and 5.2, and for the highest (1295 cm⁻¹, 47% on H) 0.33 and 1.3.", "If the cell were held, the thermal pressure would grow by 1.67 along a, 2.12 along b and 2.25 along c, in MPa/K. The compliances that turn that into strain, at the volume of 0 K, are S₁₁ = 24.7, S₂₂ = 19.9, S₃₃ = 56.9, S₁₂ = −5.54, S₁₃ = −13.0 and S₂₃ = −8.08 per TPa.", "Zero-point motion changes the static crystal's volume by +1.03%, and warming to 300 K by a further +2.48%. The bulk modulus, 23.0 GPa in the static crystal, changes far more steeply with that than a crystal's usually does. So the 11.4 GPa that it comes to when warm isn't counted as a result, and the coefficients, which are divided by it, are less sure. The heat capacity at 300 K is 17.2 J/(K·mol of atoms) at constant volume, and 17.8 at constant pressure."]}, "run_times": {"this_calculation": ["The learned potential PET-OMat, relaxation (48 atoms): 24 s on 4 vCPUs (Intel Xeon).", "The learned potential PET-OMat, relaxation, and quasi-harmonic phonons in supercells (48-atom unit cell): 11 min on 16 vCPUs (AMD EPYC).", "Together these used 2.8 vCPU-hours."]}}